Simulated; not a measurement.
{"formula": "MnGa4", "space_group": "Im-3m", "property": "surface energy and work function", "of": {"face": "(2 1 1)", "terminations": ["2 Ga, with MnGa2 at 1.14 Å beneath it as cut", "MnGa2, with 2 Ga at 1.14 Å beneath it as cut"]}, "method": {"name": "r²SCAN on a slab", "program": "dft", "known_error": "In our r²SCAN tests on four faces of Fe and Ni, work functions were 0.25 to 1.0 eV too low, and Fe's mean surface energy matched measurement; other magnets' are untested."}, "notes": ["The slab was started in the crystal's magnetic order, and no other was tried at the face.", "The surface stress is rough: in our test on one face of a metal, it went from 0.8 to 1.9 N/m with the mesh and the thickness.", "The moments are sizes, for each element's outermost atoms, however deep those lie. Each is within a sphere whose radius is about 0.4 of its atom's shortest bond, so a change in that bond at the face changes the value by that alone.", "The cut breaks 21.1 Ga–Ga (2.78 Å) and 10.5 Mn–Ga (2.41 Å) bonds per nm², for the two new faces together.", "The slab's two sides differ, so its energy and stress are their means, and any pair of numbers is in the order of the terminations.", "The slab is bare and stoichiometric. A learned potential (PET-OMat) chose its cut and starting positions, from which r²SCAN relaxed it, with its middle held. A reconstruction may have been missed, and no other thickness was tried.", "The remaining notes are on the crystal's structure and ground state.", "r²SCAN can give a metal moments that are too large, or that the real one lacks, and can choose the wrong order."], "caution": "Some of these results are doubtful; see the notes after them.", "structure": {"cell": {"a": 5.568}, "sites": [["Mn", "2a", 0, 0, 0], ["Ga", "8c", 0.25, 0.25, 0.25]], "relaxed_in": "r²SCAN", "starting_structure": "a calculated one from the Materials Project", "slab": {"atoms": 50, "thickness_A": 11.4, "surface_cell": {"a": 7.87, "b": 9.64, "gamma": 90.0}}}, "values": {"mean_surface_energy_J_per_m2": 1.23, "work_function_eV": [4.29, 4.42], "mean_tensile_surface_stress_averaged_over_directions_N_per_m": -0.4, "outer_atoms_move_out_from_slab_middle_A": [{"Ga": -0.29}, {"Mn": 0.07, "Ga": {"least": -0.62, "greatest": 0.36}}], "moment_within_spheres_of_topmost_atoms_μB": [{"Mn": 2.16}, {"Mn": 3.24}], "their_moment_within_spheres_in_the_crystal_μB": [{"Mn": 1.9}, {"Mn": 1.9}]}, "ground_state": {"method": "r²SCAN", "program": "dft", "energy_above_hull_meV_per_atom": 0, "magnetic_order": "antiferromagnetic"}, "notes_on_the_results": {"notes": ["Relaxing forms new Mn–Ga bonds of 2.55 Å in place of severed ones.", "It moves Ga atoms by up to 1.9 Å, so the values are of a face that has rearranged, and may no longer end as it was cut."]}, "run_times": {"this_property": ["The learned potential PET-OMat, screening and relaxations of candidate slabs, 3 runs (at most 96 atoms): from 30 s (1 face) to 2.3 min (7 faces) on 16 vCPUs, summing to 3.6 min.", "r²SCAN relaxation in a fixed cell, 4 runs (spin-polarised, cell with vacuum): from 99 s (20 atoms, 49 k-points, 5 steps) to 27 min (50 atoms, 20 k-points, 6 steps) on 16 vCPUs (AMD EPYC), summing to 37 min.", "r²SCAN relaxation in a fixed cell (20 atoms, 49 k-points, spin-polarised, cell with vacuum, 4 steps): 4.8 min on 32 vCPUs (AMD EPYC).", "r²SCAN single point, 8 runs (spin-polarised): from 28 s (10 atoms, 1,200 k-points) to 34 min (50 atoms, 42 k-points, cell with vacuum) on 16 vCPUs, summing to 51 min.", "r²SCAN relaxation in a fixed cell, with its SCF unconverged (20 atoms, 49 k-points, spin-polarised, cell with vacuum): 4.4 min on 16 vCPUs (AMD EPYC).", "r²SCAN single point with band energies (20 atoms, 100 k-points, bands at 28 k-points, spin-polarised, cell with vacuum): 3.9 min on 16 vCPUs (AMD EPYC).", "Together these used 29 vCPU-hours.", "These runs were for 5 cuts of its faces together."]}}